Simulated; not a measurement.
{"formula": "Al5As3S3", "space_group": "Pmm2", "property": "doping limits", "method": {"name": "r²SCAN supercells of the charged native defects, at one k-point, corrected for their size, and set against HSE06's band edges", "program": "VASP 6.6.1, with our DFT code for the band edges and the permittivity, and pydefect 0.10.1 for the correction", "known_error": "Where two crystals' limits differed by 0.75 eV or more, the one with the lower value had reached the higher measured carrier density in 26 of 26 p-type pairs, mostly against three oxides, and 36 of 47 n-type ones, and in wide gaps the limits can be too hopeful by 0.7 eV or more."}, "notes": ["The limits are from vacancies of Al, As and S; interstitial Al, As and S; the antisites S on As, S on Al, As on Al, Al on S, As on S and Al on As. Net charges are in brackets, with any spin. With its electrons paired, each is taken at its usual charges, or, if it has none, at growing charges of both signs, up to one that is too great for it, and beyond 4 only as far as its ions' full charges lead. Unpaired electrons are tried where one of those states has a level for them. A listed state needn't be the defect's stable one anywhere in the gap, and at a high charge may include carriers that the host traps beside it. The supercell has 55 atoms, and its images lie 9.6 Å apart. There, at one mean-value k-point, away from Γ, VASP relaxed 98 defect structures with PBEsol, and then, with r²SCAN, each defect's best at each charge that it held. A relaxation stops, often at its first step in the second functional, once it is predicted to gain under 4 meV more in the first or 8 meV in the second, and that gain is counted. One that runs out of steps may have up to 50 meV left. The size correction (after Kumagai and Oba) uses a static permittivity of 8.0 to 9.6 by axis.", "A limit is the Fermi level at which the first of these native defects costs nothing, and says nothing of whether a dopant dissolves or is shallow.", "The remaining notes are on the crystal's structure and ground state.", "The gap in r²SCAN is typically 20 to 30% too narrow, by our tests."], "values": {"host_band_gap_eV": 2.31, "p_type_limit_above_valence_band_eV": 0.44, "n_type_limit_below_conduction_band_eV": -0.05, "growth_for_these_limits": "the best for each doping"}, "structure": {"cell": {"a": 3.878, "b": 11.617, "c": 5.583}, "sites": [["Al", "1a", 0, 0, 0], ["Al", "2g", 0, 0.3462, 0.0311], ["Al", "2h", 0.5, 0.1755, 0.5045], ["As", "1c", 0.5, 0, 0.2621], ["As", "2g", 0, 0.178, 0.7641], ["S", "1b", 0, 0.5, 0.8066], ["S", "2h", 0.5, 0.3367, 0.2687]], "relaxed_in": "r²SCAN", "starting_structure": "a calculated one, made by putting other elements into a structure from the Materials Project or the Crystallography Open Database and relaxing it with the learned potential PET-OMat"}, "ground_state": {"method": "r²SCAN", "program": "our DFT code", "energy_above_hull_meV_per_atom": 25, "magnetic_order": "none"}, "notes_on_the_results": {"notes": ["Aligned by the mean electrostatic potential, HSE06's valence-band top lies 0.27 eV below r²SCAN's, and its conduction-band bottom 0.07 eV above r²SCAN's, whose gap is 1.97 eV with the supercell's settings. The chemical potentials are bounded by the crystal's competing phases, calculated in our DFT code with r²SCAN at 0 K. Any lower form of its own formula is ignored. These energies put the crystal 25 meV per atom above its competing phases of other formulas, which is within the functional's error, so it is taken as level with them, which narrows the chemical potentials' range or fixes them.", "p-type limit: 0.44 eV, counted from the valence-band top into the gap. With the Fermi level there, S on As (+) costs nothing. This is with chemical potentials, counted from the elements at 0 K, of −1.25 eV for Al, 0.00 eV for As and −1.24 eV for S, in equilibrium with elemental As, solid AlAs from the Materials Project and solid Al₂S₃ from the Materials Project.", "In that growth, with the Fermi level at the valence-band top, the formation energies, in the order in which the donors would pin it, are −0.44 eV for S on As (+), −0.80 eV for interstitial Al (3+), 0.06 eV for As on Al (2+), 0.79 eV for interstitial Al (2+, spin 1/2), 0.94 eV for interstitial As (2+, spin 1/2), 0.52 eV for As on Al (+, spin 1/2), 1.63 eV for interstitial As (3+), 1.23 eV for the S vacancy (2+), 1.85 eV for Al on S (3+), 2.87 eV for the As vacancy (3+), 1.17 eV for interstitial As (+), 2.86 eV for Al on S (2+, spin 1/2), 2.87 eV for S on Al (2+, spin 1/2), 3.03 eV for the As vacancy (2+, spin 1/2), 2.77 eV for the S vacancy (+, spin 1/2), 2.79 eV for Al on S (+), 2.88 eV for S on Al (+) and 2.99 eV for the As vacancy (+). Where a defect costs more at a greater charge, by these energies it never takes that charge with the Fermi level in the gap. S on As (+) has 4 Al at 2.41 to 2.45 Å, where As had 4 Al at 2.44 Å.", "n-type limit: −0.05 eV, counted from the conduction-band bottom into the gap, and so inside the band. Only with the Fermi level there would As on S (−) cost nothing. By HSE06's edges that is too near the edge to tell whether n-type doping is hindered. This is with chemical potentials, counted from the elements at 0 K, of 0.00 eV for Al, −1.25 eV for As and −2.07 eV for S, in equilibrium with elemental Al, solid AlAs from the Materials Project and solid Al₂S₃ from the Materials Project.", "In that growth, with the Fermi level at the conduction-band bottom, the formation energies, in the order in which the acceptors would pin it, are 0.05 eV for As on S (−), 1.06 eV for the Al vacancy (3−), 1.11 eV for the S vacancy (2−), 1.75 eV for the As vacancy (3−), 1.43 eV for Al on As (2−), 1.58 eV for the Al vacancy (2−, spin 1/2), 1.76 eV for the As vacancy (2−, spin 1/2), 2.14 eV for Al on S (2−, spin 1/2), 3.25 eV for Al on S (3−), 2.49 eV for interstitial S (2−), 1.27 eV for the S vacancy (−, spin 1/2), 4.38 eV for interstitial As (3−), 1.63 eV for Al on S (−), 1.72 eV for Al on As (−, spin 1/2), 1.93 eV for the As vacancy (−), 4.29 eV for interstitial As (2−, spin 1/2), 2.88 eV for interstitial As (−) and 3.55 eV for interstitial S (−, spin 1/2). Where a defect costs more at a greater charge, by these energies it never takes that charge with the Fermi level in the gap. As on S (−) has 3 Al at 2.37 to 2.41 Å, where S had 3 Al at 2.29 to 2.35 Å, and lies 0.3 Å off the site.", "S on Al (3+), Al on S (5+) and Al on S (4+) are left out, since each doesn't hold that charge here, and takes electrons from the valence band or from distant atoms. Whether a defect holds a charge was tested only in PBEsol or r²SCAN, so a state that is left out might be held with the Fermi level between r²SCAN's band edge and HSE06's. A hole or an electron in a wide orbital that is made of a band's own states is taken to move with that band's edge from r²SCAN to HSE06. The formation energies above include that change, which is 0.07 eV for interstitial Al (2+, spin 1/2) and 0.13 eV for Al on S (3−)."]}, "run_times": {"this_property": ["Our DFT code, r²SCAN single point (11 atoms, 32 k-points): 7 s on 4 vCPUs (AMD EPYC).", "Our DFT code, HSE06 single point with band energies (11 atoms, 32 k-points, bands at 4 k-points): 83 s on 16 vCPUs (AMD EPYC).", "Our DFT code, r²SCAN single point with band energies (11 atoms, 72 k-points, bands at 4 k-points): 14 s on 4 vCPUs (AMD EPYC).", "Our DFT code, r²SCAN DFPT Γ-point phonons, permittivity and Born charges with their ground state (11 atoms, 64 k-points, further k-points of its own for the field's response): 47 s on 16 vCPUs (AMD EPYC).", "pydefect, finite-size charge corrections, 134 runs: 2 to 4 s each on 4 vCPUs, summing to 5.2 min.", "Its runs, timed or not, include those on the perfect crystal, and any on an element, but not those behind its hull of competing phases."]}}